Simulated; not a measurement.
{"formula": "Ti4Sb2N", "space_group": "I4/mmm", "property": "plasma frequency and Fermi velocity", "method": {"name": "r²SCAN", "program": "The DFT code and BoltzTraP2 26.3.1", "known_error": "In our tests on 28 metals, its plasma frequencies missed the measured ones by 13% in the median and were mostly too high, most of all in the magnets Fe and FeSn, at 1.7 and 2.6 times the measured."}, "notes": ["BoltzTraP2 interpolated the bands from 1026 irreducible k-points. The sums over the Fermi surface are at 300 K, without spin–orbit coupling. The plasma frequency is Drude's, unscreened. All electrons are taken to have one mean free path λ, which isn't calculated. Correlations that make electrons heavier are left out.", "These are the figures of the magnetic order that is given, and can change much with that order.", "The remaining notes are on the crystal's structure and ground state.", "r²SCAN can give a metal moments that are too large, or that the real one lacks, and can choose the wrong order."], "caution": "The crystal's structure or ground state is in some doubt; see the notes after the results.", "values": {"plasma_frequency_eV": 2.45, "rms_fermi_velocity_1e5_m_per_s": 2.49, "resistivity_times_mean_free_path_1e-16_ohm_m2": 21.8, "lowest_plasma_frequency_eV": 1.66, "highest_plasma_frequency_eV": 2.76, "resistivity_times_mean_free_path_along_best_axis_1e-16_ohm_m2": 17.3, "resistivity_times_mean_free_path_along_worst_axis_1e-16_ohm_m2": 45.1, "spin_polarisation_of_current_percent": 12}, "structure": {"cell": {"a": 4.15, "c": 14.021}, "sites": [["Ti", "4c", 0, 0.5, 0], ["Ti", "4e", 0, 0, 0.1493], ["Sb", "4e", 0, 0, 0.3532], ["N", "2a", 0, 0, 0]], "relaxed_in": "r²SCAN", "starting_structure": "a calculated one from the Alexandria database"}, "ground_state": {"method": "r²SCAN", "program": "dft", "energy_above_hull_meV_per_atom": 59, "magnetic_order": "ferrimagnetic", "kind_of_order_is_decided_in_this_method": false}, "notes_on_the_results": {"notes": ["The plasma frequency is 2.76 eV in the ab plane and 1.66 along c, with a root mean square of 2.45.", "The resistivity times λ is 17.3 × 10⁻¹⁶ Ω m² in the ab plane and 45.1 along c, with a harmonic mean of 21.8.", "The mean plasma frequency is 1.84 eV for the majority spin and 1.62 eV for the minority spin, which add in squares. In these sums the two spins have 0.30 and 0.34 states per eV and atom, with root-mean-square velocities of 2.74 and 2.26 × 10⁵ m/s. With one relaxation time, the current's spin polarisation is 12%, in favour of the majority spin.", "The remaining notes are on the crystal's structure and ground state.", "The magnetic order is undecided, since the runs disagree on how the lowest states rank."]}, "run_times": {"this_property": ["r²SCAN single point with band energies, 8 runs (14 atoms, 400 k-points, spin-polarised): from 35 s (bands at 70 k-points) to 72 s (bands at 320 k-points) on 16 vCPUs (AMD EPYC), summing to 7.7 min.", "BoltzTraP2, band interpolation and Boltzmann transport, 4 runs (14 atoms, 16 bands): from 5 s (70 irreducible k-points) to 11 s (1,026 irreducible k-points) on 4 vCPUs (AMD EPYC), summing to 26 s.", "Together these used 2.1 vCPU-hours."]}}